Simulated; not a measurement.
{"formula": "LaIr4B4", "space_group": "P4_2/n", "property": "optical response and colour of a metal", "method": {"name": "r²SCAN", "program": "dft", "known_error": "In our tests on 21 metals, its reflectance near 633 nm missed the measured one by 4 percentage points in the median, but by 19 to 28 in copper, TiN and AuAl₂, and in an earlier test by 38 in VN."}, "notes": ["The spectrum is that of independent particles, without local fields or spin–orbit coupling. The free electrons' damping isn't calculated, but taken as 0.1 eV. The transitions between bands are smeared by 0.1 eV, and their lifetimes, which would smooth peaks and dips, are left out.", "A reflectance is a flat surface's at normal incidence, and the colour is that of its mirror reflection in daylight. They and ε are means over polarisations. The film is free-standing and has that mean ε, and the sunlight is AM1.5G. The sphere is far smaller than the wavelength, and a value for a range is a mean over photon energy.", "r²SCAN misplaces the f levels of La, so the transitions from or to them are unreliable.", "The lowest plasmon is taken as the first energy at which ε₁ rises through zero with an ε₂ under 2, or under 5 if that zero is sharp. The strongest peak of energy loss can lie far higher. Over 8 eV ε₁ often grazes zero, so the plasmon can be many eV wide, and another zero could have counted. Its energy hasn't been tested against measurement.", "The remaining notes are on the crystal's structure and ground state.", "A real form can lie above another if it is made at high pressure or temperature. DFT can also misrank two forms, as r²SCAN puts rutile above anatase, and hcp Co above bcc."], "caution": "The crystal's structure or ground state is in some doubt; see the notes after the results.", "structure": {"origin_choice": 2, "cell": {"a": 7.717, "c": 3.96}, "sites": [["La", "2a", 0.25, 0.25, 0.25], ["Ir", "8g", 0.0909, 0.6408, 0.1438], ["B", "8g", 0.0296, 0.9082, 0.1445]], "relaxed_in": "r²SCAN", "starting_structure": "a measured one from the Crystallography Open Database"}, "values": {"unscreened_plasma_energy_of_free_electrons_eV": 2.42, "least_unscreened_plasma_energy_over_polarisations_eV": 1.63, "polarisation_of_plasmon_and_onset": "along c", "lowest_plasmon_eV": 17.54, "interband_onset_eV": null, "reflectance_percent": {"450 nm": 44, "550 nm": 47, "633 nm": 47, "650 nm": 47}, "permittivity_at_633_nm": {"ε1": 12, "ε2": 19}, "interband_ε2": {"0.5 eV": 44, "0.75 eV": 27, "1 eV": 20, "1.25 eV": 20, "1.5 eV": 15, "2 eV": 19, "3 eV": 15, "5 eV": 10}, "colour_CIELAB": {"L*": 74, "a*": -1, "b*": 3, "C*": 3}, "sunlight_absorbed_by_an_opaque_piece_percent": 51, "daylight_through_a_10_nm_film_percent": 23, "width_of_hyperbolic_range_eV": 0.0, "absorption_of_a_small_sphere_in_water_um2_per_um3": {"400 to 700 nm": 11, "700 to 1350 nm": 4.9}, "mean_interband_ε2_from_800_to_2500_nm": 23}, "ground_state": {"method": "r²SCAN", "program": "dft", "energy_above_hull_meV_per_atom": 10, "magnetic_order": "none"}, "notes_on_the_results": {"notes": ["The DFT code found the electrons' ground state again for the spectrum, with its own PAW datasets, at the structure that an earlier build had relaxed. The spectrum's ε₁ includes, at each photon energy, the part from the empty bands above those that are summed, and from the atoms' cores where their datasets allow that.", "The free electrons' plasma energy is 2.42 eV (1.6 across c and 3.5 along c). The plasmon is given for light polarised along c, where the crystal conducts best. That polarisation's ε₁ first rises through zero at 1.33 eV, but with an ε₂ of 17 that is too damped to count as a plasmon. The lowest zero that is sharp, or has little loss, is the plasmon at 17.54 eV.", "Up to 8 eV, the mean ε₂ of the transitions between bands has a local peak of 20 at 2.1 eV. For light polarised along c, the ε₂ of the transitions between bands is already over 1 at 0.3 eV, the lowest energy that is looked at, so no onset is given. A clear window, in which it stays under 1 just above the plasmon, is looked for only where the plasmon lies under 5 eV.", "At 633 nm, depending on the polarisation, it reflects 49% across c and 43% along c, a contrast of 6 points.", "The absorption of a small sphere of it in water has no strong, clear peak between 0.5 and 5 eV, but rises to 45 μm² per μm³ by 5 eV. The sphere's plasmon needs ε₁ near −3.5 and a small ε₂.", "From 0.3 eV, the lowest energy that is looked at, to 1.33 eV, ε₁ is negative for one polarisation and positive for another, and that is the widest of several such stretches. But to count as hyperbolic it has to be larger in size than ε₂ in both, and no such range is 0.05 eV wide. Within that stretch it comes nearest at 0.84 eV, where ε is 16 + 19i across c and −18 + 30i along c.", "ε₁ only grazes zero at the plasmon of 17.54 eV, so a small change in ε₁ would remove that crossing. At energies just above the plasmon it stays under 0.03, and it turns negative again at 17.65 eV. Its widest positive stretch after that is from 20.83 eV to 21.17 eV.", "The remaining notes are on the crystal's structure and ground state.", "The crystal lies 10 meV per atom above another structure of this formula, one from our own calculations in space group P-1."]}, "run_times": {"this_property": ["r²SCAN single point with independent-particle optics (18 atoms, 252 k-points, 139 empty bands, k·p interpolation between 63 of the k-points): 25 s on 16 vCPUs (Intel Xeon)."]}}